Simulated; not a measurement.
{"formula": "Li5WO5", "space_group": "C2/m", "property": "effective masses", "method": {"name": "r²SCAN+U without spin–orbit coupling or phonons, as the bare bands' conductivity masses, averaged over each edge's carriers at 300 K", "program": "The DFT code and BoltzTraP2 26.3.1"}, "notes": ["A carrier's mass is the harmonic mean over directions.", "The distance to the next band is the least at one k-point, among the states within 0.1 eV of the edge.", "The masses are averaged over magnetic domains.", "Spin–orbit coupling on its heavy atoms can change the masses markedly.", "The moments are held in their order, which a real crystal may have lost at 300 K. Another order, even of nearly the same energy, can halve or double a heavy mass.", "Values are capped at 50 mₑ. A heavier mass is only rough, and the interpolation's noise can make it far too light.", "These masses can depend strongly on the U, and with the same U two codes differed by a quarter in one of our tests. Real carriers in such a crystal may hop as small polarons, which are left out.", "The remaining notes are on the crystal's structure and ground state.", "The gap in r²SCAN+U may be too narrow, but a U on Mo or W can also open a gap in a crystal that is really a metal.", "The magnetic orders were compared without spin–orbit coupling, which is strong on W, and can change which is lowest.", "r²SCAN+U can choose the wrong magnetic order, or give one to a crystal that really has none.", "A U can give moments to a compound with one d electron that really has none, as it does the metal SrVO₃, and VO₂, whose ions really pair."], "caution": "Some of these results are doubtful; see the notes after them.", "structure": {"cell": {"a": 9.721, "b": 3.995, "c": 5.792, "beta": 110.72}, "sites": [["Li", "2a", 0, 0, 0], ["Li", "4i", 0.2863, 0, 0.1621], ["Li", "4i", 0.3139, 0, 0.6345], ["W", "2c", 0, 0, 0.5], ["O", "2d", 0, 0.5, 0.5], ["O", "4i", 0.1454, 0, 0.3215], ["O", "4i", 0.1567, 0, 0.8132]], "relaxed_in": "r²SCAN+U (U = 3 eV on W)", "starting_structure": "a calculated one, made by putting other elements into a structure from the Materials Project or the Crystallography Open Database and relaxing it with the learned potential PET-OMat"}, "values": {"electron_mass_mₑ": 1.2, "electron_masses_by_direction_mₑ": {"along b": 0.68, "at 27° from [101]": 1.0, "at 3° from [10−1]": "over 50"}, "electron_density_of_states_mass_mₑ": 3.5, "effective_density_of_conduction_states_at_300_K_per_cm3": 1.6e+20, "distance_to_the_next_conduction_band_of_its_spin_eV": 0.54, "hole_mass_mₑ": 5.2, "hole_masses_by_direction_mₑ": {"along b": 1.9, "along [10−1]": 28, "at 24° from the normal to the ab plane": "over 50"}, "hole_density_of_states_mass_mₑ": 11, "effective_density_of_valence_states_at_300_K_per_cm3": 9.6e+20, "distance_to_the_next_valence_band_of_its_spin_eV": 2.3}, "ground_state": {"method": "r²SCAN+U", "program": "dft", "energy_above_hull_meV_per_atom": 43, "magnetic_order": "antiferromagnetic"}, "notes_on_the_results": {"notes": ["Electrons: 0.68 mₑ along b, 1.00 at 27° from [101] and 220 at 3° from [10−1], with a harmonic mean of 1.22. Their density-of-states mass, with all bands and valleys, is 3.51 mₑ. At the edge's own wavevector, the next band of its spin lies 0.90 eV higher. Among the states within 0.1 eV of the edge, that vertical distance falls to about 0.54 eV.", "Holes: 1.88 mₑ along b, 27.7 along [10−1] and 180 at 24° from the normal to the ab plane, with a harmonic mean of 5.22. Their density-of-states mass, with all bands and valleys, is 11.4 mₑ. At the edge's own wavevector, the next band of its spin lies 2.58 eV lower. Among the states within 0.1 eV of the edge, that vertical distance falls to about 2.30 eV.", "The magnetic cell is twice as large as the crystal's primitive cell. That folds the bands, so the next band can be the same one, brought from another wavevector.", "The remaining notes are on the crystal's structure and ground state.", "The lowest calculated mixture of competing phases rests on the fitted energy of W, with which that metal's compounds are usually off by 0.1 eV for each of its atoms, and seldom by over 0.3. Alloys and other metal-rich compounds of W are left out in r²SCAN+U, and one of them might lower the mixture.", "Against the structure on which the magnetic orders were first compared, the lowest one's relaxation strains the crystal by up to 2.0% and shifts atoms by up to 0.06 Å."], "on_the_method": {"known_error": "We have no test on magnets or on bands as narrow as its holes', whose masses depend strongly on the functional and the U, and whose real carriers often hop as small polarons."}}, "run_times": {"this_property": ["r²SCAN+U single point with band energies, 6 runs (22 atoms, 210 k-points, spin-polarised): from 22 s (bands at 297 k-points) to 84 s (bands at 320 k-points) on 16 vCPUs, summing to 3.9 min.", "BoltzTraP2, band interpolation and Boltzmann transport (22 atoms, 6 bands, 664 irreducible k-points): 10 s on 4 vCPUs (AMD EPYC).", "Together these used 63 vCPU-minutes."]}}